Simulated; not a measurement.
{"formula": "V2P4S13", "space_group": "P-1", "property": "one free layer's structure and bands, and the energy to peel it off the crystal", "method": {"name": "r²SCAN+rVV10, with HSE06 for the gap that is marked so", "program": "dft", "known_error": "Layers with moments or a Hubbard U are all but untested against measurement, and in our tests of r²SCAN+rVV10 on others its exfoliation energies lay within the wide scatter of measurements for three crystals and 35% under the one measurement for a fourth, the gaps of 11 monolayers were on average a fifth narrower than tunnelling spectra give on a substrate (which itself narrows them), and the ionisation energies of three dichalcogenides were within 0.15 eV of the usual values on a substrate, so that with the narrow gaps their affinities came out 0.4 to 0.6 eV too large, while wide-gap BN's ionisation energy was 1.5 eV too small. Those tests were all without HSE06."}, "notes": ["Here k is in the reciprocal vectors of the layer's cell.", "The layer's values leave out spin–orbit coupling.", "The shortest contact between the crystal's layers is S–S.", "The layer was relaxed with about 14 Å of vacuum between its images, keeping its symmetry, and wasn't tested for distortions or unstable vibrations. Its cell is converged to about 0.3% by its stress, with any steps made between relaxations in fixed cells.", "The space group and the ground state are the bulk crystal's, as are the sizes of the errors in the later notes, though their warnings about the method hold for the layer too.", "The remaining notes are on the crystal's structure and ground state.", "Without a U, the gap in r²SCAN+rVV10 of a compound with moments on an open d shell can be several times too narrow.", "r²SCAN+rVV10 can choose the wrong magnetic order, or give one to a crystal that really has none."], "caution": "Some of these results are doubtful; see the notes after them.", "values": {"exfoliation_energy_meV_per_Å2": 11.9, "exfoliation_energy_meV_per_atom": 48, "layer_band_gap_eV": 0.89, "layer_gap_is_direct": null, "layer_least_direct_gap_eV": 0.89, "layer_least_direct_gap_at": "k = (0.5, 0)", "layer_band_gap_hse06_eV": 2.44, "layer_ionisation_energy_eV": 5.81, "layer_electron_affinity_eV": 4.92, "layer_magnetic_order": "antiferromagnetic", "layer_thickness_between_outermost_nuclei_Å": 3.29, "layer_strain_when_freed_percent": {"least": -0.3, "greatest": 0.2}, "layer_spacing_in_the_crystal_Å": 5.78, "shortest_contact_between_layers_Å": 3.45}, "structure": {"free_layer": {"layer_group_in_its_standard_setting": "p112/a", "cell": {"a": 9.731, "b": 16.025, "gamma": 101.07}, "columns": ["element", "x", "y", "height_Å", "moment_within_its_sphere_μB"], "atoms": [["V", 0.1109, 0.1086, -0.065, 1.72], ["V", 0.8891, 0.3914, -0.065, -1.72], ["V", 0.1109, 0.6086, 0.065, -1.72], ["V", 0.8891, 0.8914, 0.065, 1.72], ["P", 0.1996, 0.4382, -0.663, -0.01], ["P", 0.8004, 0.0618, -0.663, 0.01], ["P", 0.3309, 0.7627, -0.073, -0.01], ["P", 0.6691, 0.7373, -0.073, 0.01], ["P", 0.3309, 0.2627, 0.073, 0.01], ["P", 0.6691, 0.2373, 0.073, -0.01], ["P", 0.1996, 0.9382, 0.663, 0.01], ["P", 0.8004, 0.5618, 0.663, -0.01], ["S", 0.0478, 0.3565, -1.643, 0.04], ["S", 0.9522, 0.1435, -1.643, -0.04], ["S", 0.2659, 0.5501, -1.541, 0.01], ["S", 0.7341, 0.9499, -1.541, -0.01], ["S", 0.3056, 0.1858, -1.494, 0.0], ["S", 0.6944, 0.3142, -1.494, 0.0], ["S", 0.5, 0.75, -1.355, 0.0], ["S", 0.1633, 0.7348, -1.285, 0.03], ["S", 0.8367, 0.7652, -1.285, -0.03], ["S", 0.1084, 0.9629, -1.115, -0.02], ["S", 0.8916, 0.5371, -1.115, 0.02], ["S", 0.389, 0.3939, -0.407, 0.0], ["S", 0.611, 0.1061, -0.407, 0.0], ["S", 0.389, 0.8939, 0.407, 0.0], ["S", 0.611, 0.6061, 0.407, 0.0], ["S", 0.1084, 0.4629, 1.115, 0.02], ["S", 0.8916, 0.0371, 1.115, -0.02], ["S", 0.1633, 0.2347, 1.285, -0.03], ["S", 0.8367, 0.2652, 1.285, 0.03], ["S", 0.5, 0.25, 1.355, 0.0], ["S", 0.3056, 0.6858, 1.494, 0.0], ["S", 0.6944, 0.8142, 1.494, 0.0], ["S", 0.2659, 0.0501, 1.541, -0.01], ["S", 0.7341, 0.4499, 1.541, 0.01], ["S", 0.0478, 0.8565, 1.643, -0.04], ["S", 0.9522, 0.6435, 1.643, 0.04]], "relaxed_in": "r²SCAN+rVV10"}, "bulk_crystal": {"cell": {"a": 9.112, "b": 9.717, "c": 11.637, "alpha": 72.34, "beta": 69.34, "gamma": 69.78}, "sites": [["V", "2i", 0.1021, 0.0034, 0.1122], ["V", "2i", 0.3953, 0.4976, 0.3889], ["P", "2i", 0.0027, 0.257, 0.8937], ["P", "2i", 0.2594, 0.4286, 0.2228], ["P", "2i", 0.2761, 0.0659, 0.2523], ["P", "2i", 0.3744, 0.7677, 0.4789], ["S", "2i", 0.0263, 0.1788, 0.7432], ["S", "2i", 0.0363, 0.1344, 0.2849], ["S", "2i", 0.0747, 0.5069, 0.1284], ["S", "2i", 0.1547, 0.8464, 0.9587], ["S", "2i", 0.1739, 0.3904, 0.408], ["S", "2i", 0.1962, 0.7069, 0.456], ["S", "2i", 0.2062, 0.2066, 0.9434], ["S", "2i", 0.3591, 0.999, 0.4155], ["S", "2i", 0.3679, 0.9133, 0.1431], ["S", "2i", 0.3809, 0.7335, 0.6552], ["S", "2i", 0.4006, 0.2339, 0.1472], ["S", "2i", 0.4164, 0.5551, 0.1672], ["S", "2i", 0.4126, 0.3674, 0.612]], "relaxed_in": "r²SCAN+rVV10", "starting_structure": "a measured one from the Crystallography Open Database"}}, "ground_state": {"method": "r²SCAN+rVV10", "program": "dft", "energy_above_hull_meV_per_atom": 0, "magnetic_order": "ferrimagnetic"}, "notes_on_the_results": {"notes": ["The layer's gap comes out indirect, with its valence top at k = (0.5, −0.5) and its conduction bottom at k = (0.5, 0), but by under 0.1 eV, too little for the method to settle.", "In HSE06, by the DFT code, at the same positions and without spin–orbit coupling, the layer's gap is 2.44 eV. The crystal's gap in HSE06 is 2.38 eV.", "The free layer keeps the order of spins that it has within the crystal, though the crystal as a whole is ferrimagnetic, and no other was tried.", "The remaining notes are on the crystal's structure and ground state.", "Its opposed V moments are equal, as in an antiferromagnet, and it counts as ferrimagnetic only because no symmetry relates their sites."]}, "run_times": {"this_property": ["r²SCAN+rVV10 single point, 12 runs (38 atoms, spin-polarised): from 28 s (8 k-points, cell with vacuum) to 1.9 min (56 k-points) on 16 vCPUs, summing to 11 min.", "r²SCAN+rVV10 relaxation in a fixed cell, 5 runs (38 atoms, 8 k-points, spin-polarised, cell with vacuum, 7 steps): 52 to 78 s each on 16 vCPUs (AMD EPYC), summing to 5.7 min.", "r²SCAN+rVV10 single point with band energies, 2 runs (38 atoms, 8 k-points, spin-polarised, cell with vacuum): 1.7 min (bands at 46 k-points) and 3.5 min (bands at 67 k-points) on 16 vCPUs (AMD EPYC).", "HSE06 single point with band energies, 2 runs (38 atoms, spin-polarised): 67 s (8 k-points, bands at 1 k-point) and 2.5 min (2 k-points, bands at 4 k-points, cell with vacuum) on 32 vCPUs (AMD EPYC).", "Together these used 7.8 vCPU-hours."]}}